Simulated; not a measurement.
{"formula": "Sc2Co2In", "space_group": "Immm", "property": "Bader charges", "method": {"name": "r²SCAN, with Bader's analysis of the density", "program": "our DFT code", "known_error": "In our tests on over 100 crystals, our DFT code's and VASP's mean charges of an element differed by 0.01 e in the median, and by about 0.3 e at most, in perchlorates, where our DFT code's match a calculation with all the electrons."}, "notes": ["A Bader charge is not an oxidation state: in a salt it's usually smaller, and in an alloy it also counts how the atoms share the space.", "Our own script averages the atoms' charges, and gives any maximum of the density on a bond between two like atoms of a non-metal or metalloid to those atoms.", "Electrons between the atoms, as in an electride, count as an atom's unless the density has a maximum there.", "The remaining notes are on the crystal's structure and ground state.", "r²SCAN puts the magnetic metals Cr, Fe and Co too low in energy beside many of their compounds, so one that has been made can seem unstable, most of all where that element is among its competing phases.", "r²SCAN can give a metal moments that are too large, or that the real one lacks, and can choose the wrong order."], "caution": "The crystal's structure or ground state is in some doubt; see the notes after the results.", "values": {"mean_charges_e": {"Sc": 1.48, "Co": -1.17, "In": -0.6}, "mean_basin_volumes_Å3": {"Sc": 11.6, "Co": 19.6, "In": 23.2}}, "structure": {"cell": {"a": 4.279, "b": 5.349, "c": 7.482}, "sites": [["Sc", "4i", 0, 0, 0.2929], ["Co", "4g", 0, 0.2934, 0], ["In", "2b", 0, 0.5, 0.5]], "relaxed_in": "r²SCAN", "starting_structure": "a calculated one from the Alexandria database"}, "ground_state": {"method": "r²SCAN", "program": "our DFT code", "energy_above_hull_meV_per_atom": 106, "magnetic_order": "antiferromagnetic"}, "notes_on_the_results": {"notes": ["The remaining notes are on the crystal's structure and ground state.", "Another structure of this formula, one built by analogy with a form of Sc₂Ni₂In, in space group P4/mbm, lies 9 meV per atom below the crystal."]}, "run_times": {"this_property": ["Our DFT code, r²SCAN single point with Bader charges (10 atoms, 576 k-points, spin-polarised): 36 s on 16 vCPUs (Intel Xeon)."]}}